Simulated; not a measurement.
{"material": "amorphous Y₀.₈Pr₀.₂O₁.₅ on monolayer MoS₂", "family": "amorphous insulators on monolayer channels", "design": {"channel": "MoS2", "host": "Y", "guest": "Pr", "share": 0.2, "nitrogen": 0}, "what": "one periodic stack of amorphous Y₀.₈Pr₀.₂O₁.₅ and monolayer MoS₂, with two interfaces", "formula": "Mo12Pr9Y35H8O70S24", "method": "A stack is periodic, with one perfect trigonal prismatic sheet of 12 formula units between the two faces of a film of the insulator. The film was melted and quenched alone by the learned potential PET-MAD, with every mass set to 25 u, and four hydrogens on each face, which extra anions balance (two H₂O in an oxide). Restraints kept it within 21 Å, the anions apart, and each hydrogen on an anion near its face. That potential, with D3's dispersion, laid the sheet on the film and set the stack's height. Then r²SCAN+rVV10 relaxed its atoms for up to about eight steps at Γ, and r²SCAN at one other k-point lined up the sheet and the film's middle by the potentials at their atoms. The insulator's edges are medians over 6 cells of the glass alone, which PET-MAD quenched and r²SCAN relaxed. They are from PBE0 with 1/ε∞ of exact exchange, in one snapshot of PET-MAD's zero-point and 300 K vibrations. The sheet is cut from the 2H crystal, as r²SCAN+rVV10 relaxes that. Its edges are the free sheet's in HSE06, each moved as spin–orbit coupling moves r²SCAN's. The code is our DFT code, but for the crystal, the spin–orbit shifts and the glass's ε∞, which are VASP's.", "check_against_measurements": {"summary": "This method failed its check, against 20 barriers for holes by photoemission on MoS₂ and WS₂ of one or more layers. A change of insulator was 1.31 eV off (root mean square), where 0.5 was allowed and predicting no change gives 1.28. The values were 1.0 eV off, and the worst, one each of TiO₂ and ZnO, 2.5 eV. Three changes of channel on silica were 0.95 eV off, against 0.57. Six conduction edges by internal photoemission were from 0.4 eV too low to 1.4 eV too high. These figures are from before hydrogen was tethered to the anions in the melt. The channel's gap, which the barrier for electrons subtracts, is unchecked, as are the density, the permittivity and the bonds.", "properties": {}}, "known_limit": "Where our DFT code holds a lanthanide's 4f shell in the core, it uses pslibrary's PAW files with an added f projector. That projector was set by agreement with VASP, so a repeat in VASP isn't wholly independent.", "caveats": ["The barriers rest on the dipoles of the film's faces, which the potential and the assumed amount of hydrogen set, and the standard errors leave that out. The potential feels no long-range field, and nothing keeps a film unpolarised. So a stack's barriers are for the film's middle, between faces whose own can differ by 2 eV. An insulator that is grown on a sheet may meet it quite differently, and its screening of the sheet's gap isn't included.", "A stack has a gap if r²SCAN gives it over 0.3 eV at its one k-point. The others are averaged in, and the mean is unsound if they are the majority.", "The learned potential treated Pr as La. DFT has Pr with its 4f shell in the core, so the edges leave out any 4f levels.", "By our own rule, a cell is partly crystallised if its cations' strongest Bragg peak is over half a perfect crystal's. Glassy ones have 0.15 to 0.4 of it, and some lie between.", "The hybrid's gaps of these glasses can miss those of real films by about 2 eV either way. Silica's is 9.9 eV against a measured 8.9 (Afanas'ev and Stesmans, 2000).", "The quick quench leaves defects in some films, such as molecules of water, or silicon with under four anions."], "this_stack": {"electron_barrier_ev": 2.71, "hole_barrier_ev": 0.633, "r2scan_gap_at_one_k_point_ev": 1.331}, "mean_of_all_stacks": {"electron_barrier_ev": 3.466, "hole_barrier_ev": -0.124, "percent_with_a_gap": 100.0}, "partly_crystallised": false, "strongest_bragg_peak_of_the_cations": 0.479, "closest_pair_across_without_hydrogen": {"atoms": "S–O", "angstrom": 2.77}, "hydrogens_on_no_anion": 0, "oxygens_with_two_or_more_hydrogens": 0, "quench_ps": 13.8, "structure_from_learned_potential": {"lattice_angstrom": [[11.0, 0.0, 0.0], [-5.5, 9.526, 0.0], [0.0, 0.0, 25.176]], "sites_fractional": [["Mo", 0.186, 0.6673, 0.0683], ["S", 0.8521, 0.3315, 0.0054], ["S", 0.8536, 0.3322, 0.1292], ["Mo", 0.3545, 0.0015, 0.0681], ["S", 0.0211, 0.6649, 0.0063], ["S", 0.0186, 0.6662, 0.1296], ["Mo", 0.1873, 0.1653, 0.0661], ["S", 0.8546, 0.8334, 0.0055], ["S", 0.8542, 0.8331, 0.129], ["Mo", 0.3561, 0.5001, 0.0661], ["S", 0.0188, 0.1651, 0.0052], ["S", 0.0196, 0.1648, 0.1275], ["Mo", 0.5213, 0.8326, 0.069], ["S", 0.1871, 0.5012, 0.0056], ["S", 0.1873, 0.4999, 0.1273], ["Mo", 0.5246, 0.3333, 0.065], ["S", 0.1883, 0.9983, 0.0052], ["S", 0.1869, 0.0011, 0.1293], ["Mo", 0.6881, 0.6666, 0.0668], ["S", 0.3548, 0.3328, 0.0038], ["S", 0.3593, 0.3318, 0.1256], ["Mo", 0.8526, 0.9982, 0.0671], ["S", 0.5217, 0.6688, 0.0052], ["S", 0.5209, 0.6638, 0.1293], ["Mo", 0.6865, 0.1652, 0.0677], ["S", 0.354, 0.8342, 0.0088], ["S", 0.3532, 0.8347, 0.1304], ["Mo", 0.854, 0.4993, 0.0673], ["S", 0.5213, 0.1635, 0.0047], ["S", 0.5218, 0.169, 0.1289], ["Mo", 0.0209, 0.8327, 0.0674], ["S", 0.6912, 0.5023, 0.0041], ["S", 0.6877, 0.5001, 0.128], ["Mo", 0.0188, 0.3317, 0.0666], ["S", 0.6852, 0.9979, 0.0062], ["S", 0.6884, 0.0001, 0.1304], ["Y", 0.7093, 0.6517, 0.5125], ["O", 0.9992, 0.2873, 0.6331], ["O", 0.9955, 0.9802, 0.3592], ["Y", 0.4092, 0.2217, 0.5249], ["Y", 0.6112, 0.8066, 0.4091], ["Y", 0.8054, 0.2775, 0.598], ["Pr", 0.9601, 0.4691, 0.4546], ["O", 0.0608, 0.6309, 0.3808], ["Y", 0.8703, 0.8857, 0.758], ["Y", 0.425, 0.9747, 0.5965], ["O", 0.3115, 0.4668, 0.6773], ["Y", 0.8891, 0.6292, 0.8292], ["O", 0.3969, 0.7215, 0.3791], ["O", 0.2046, 0.137, 0.7059], ["O", 0.6775, 0.6659, 0.3719], ["O", 0.9758, 0.4674, 0.5492], ["Y", 0.1072, 0.2713, 0.7107], ["O", 0.121, 0.8796, 0.438], ["Y", 0.1012, 0.712, 0.5559], ["O", 0.3426, 0.9951, 0.6719], ["O", 0.0541, 0.5312, 0.2454], ["Y", 0.817, 0.3939, 0.7349], ["O", 0.2422, 0.3699, 0.783], ["O", 0.9055, 0.637, 0.7353], ["Y", 0.5634, 0.8695, 0.8405], ["O", 0.787, 0.242, 0.4212], ["O", 0.3549, 0.2355, 0.6101], ["Y", 0.9268, 0.5279, 0.3139], ["O", 0.4465, 0.2913, 0.776], ["Y", 0.2092, 0.554, 0.7992], ["O", 0.7029, 0.4222, 0.3446], ["O", 0.7425, 0.6985, 0.8093], ["Y", 0.0415, 0.9504, 0.5047], ["O", 0.2031, 0.1664, 0.4808], ["O", 0.7547, 0.4026, 0.8176], ["O", 0.7353, 0.8054, 0.2552], ["Y", 0.6668, 0.9555, 0.2671], ["O", 0.6111, 0.1897, 0.7306], ["O", 0.2706, 0.6953, 0.7187], ["O", 0.431, 0.6505, 0.8163], ["O", 0.3906, 0.33, 0.3678], ["O", 0.0012, 0.381, 0.7545], ["O", 0.8243, 0.1431, 0.5329], ["O", 0.078, 0.7508, 0.6431], ["O", 0.5482, 0.3881, 0.2442], ["Pr", 0.7831, 0.9461, 0.6004], ["Pr", 0.0859, 0.2803, 0.5334], ["Y", 0.3998, 0.6759, 0.5197], ["O", 0.2044, 0.3268, 0.2142], ["O", 0.0534, 0.141, 0.8714], ["Y", 0.84, 0.6437, 0.6523], ["Y", 0.274, 0.8007, 0.415], ["Pr", 0.3007, 0.4887, 0.3778], ["Y", 0.9279, 0.2247, 0.8307], ["O", 0.5984, 0.7143, 0.5745], ["O", 0.2308, 0.9584, 0.5547], ["Y", 0.5911, 0.4415, 0.4137], ["Y", 0.358, 0.9629, 0.2744], ["O", 0.6908, 0.9978, 0.3545], ["O", 0.5725, 0.103, 0.2696], ["Pr", 0.9369, 0.1669, 0.3746], ["O", 0.9072, 0.7154, 0.3028], ["Y", 0.4546, 0.4746, 0.6119], ["O", 0.0878, 0.3519, 0.4375], ["O", 0.5968, 0.4899, 0.6778], ["O", 0.3769, 0.9943, 0.3592], ["O", 0.5516, 0.4401, 0.5361], ["O", 0.899, 0.0858, 0.263], ["O", 0.0935, 0.9207, 0.789], ["O", 0.5048, 0.6024, 0.4583], ["O", 0.2025, 0.6653, 0.4849], ["O", 0.3769, 0.8116, 0.8945], ["O", 0.3163, 0.7498, 0.5876], ["Y", 0.6446, 0.1956, 0.3491], ["Y", 0.6507, 0.6016, 0.2885], ["Y", 0.5545, 0.1864, 0.8207], ["O", 0.6605, 0.8779, 0.7578], ["O", 0.8949, 0.875, 0.6688], ["Pr", 0.5143, 0.9312, 0.7167], ["Y", 0.0152, 0.3068, 0.2511], ["O", 0.8039, 0.5705, 0.4516], ["Y", 0.9707, 0.9335, 0.274], ["Y", 0.2334, 0.8832, 0.8596], ["O", 0.5116, 0.2147, 0.444], ["O", 0.9108, 0.7443, 0.558], ["Y", 0.641, 0.1138, 0.4817], ["Pr", 0.2465, 0.0989, 0.3891], ["O", 0.4309, 0.9444, 0.8003], ["Y", 0.2126, 0.1573, 0.806], ["O", 0.0235, 0.0585, 0.5754], ["O", 0.8283, 0.8557, 0.4622], ["O", 0.2218, 0.0628, 0.2795], ["O", 0.705, 0.1019, 0.847], ["Pr", 0.1789, 0.5498, 0.644], ["Y", 0.3326, 0.3105, 0.2763], ["Pr", 0.5079, 0.5312, 0.7677], ["O", 0.1371, 0.3056, 0.3203], ["O", 0.0159, 0.7719, 0.8977], ["O", 0.4282, 0.5334, 0.2954], ["Y", 0.1411, 0.0042, 0.634], ["O", 0.9738, 0.1096, 0.7699], ["O", 0.3441, 0.1078, 0.8599], ["O", 0.1158, 0.6905, 0.8101], ["O", 0.8725, 0.3041, 0.3158], ["O", 0.6383, 0.0246, 0.6313], ["O", 0.5727, 0.1696, 0.5543], ["O", 0.8286, 0.4401, 0.65], ["O", 0.5106, 0.8879, 0.4742], ["Y", 0.1412, 0.7934, 0.7315], ["Y", 0.443, 0.2305, 0.6939], ["Y", 0.9084, 0.7593, 0.3936], ["O", 0.0629, 0.4345, 0.8688], ["O", 0.4267, 0.8075, 0.259], ["O", 0.2794, 0.4787, 0.565], ["H", 0.094, 0.5921, 0.2153], ["H", 0.2554, 0.399, 0.1884], ["H", 0.5846, 0.3272, 0.2352], ["H", 0.4004, 0.711, 0.2672], ["H", 0.3562, 0.7514, 0.9248], ["H", 0.0919, 0.4469, 0.9053], ["H", 0.9778, 0.8136, 0.921], ["H", 0.0805, 0.1562, 0.9082]]}, "structure_after_r2scan": {"lattice_angstrom": [[11.0, 0.0, 0.0], [-5.5, 9.526, 0.0], [0.0, 0.0, 25.176]], "sites_fractional": [["Mo", 0.2243, 0.7214, 0.0692], ["S", 0.8895, 0.3862, 0.0062], ["S", 0.8891, 0.3841, 0.1305], ["Mo", 0.3904, 0.0545, 0.0689], ["S", 0.0583, 0.7196, 0.0072], ["S", 0.0569, 0.7202, 0.1314], ["Mo", 0.2233, 0.2199, 0.0679], ["S", 0.8905, 0.8853, 0.0062], ["S", 0.8903, 0.8861, 0.1306], ["Mo", 0.3907, 0.5527, 0.0678], ["S", 0.0556, 0.2192, 0.006], ["S", 0.0539, 0.2171, 0.1294], ["Mo", 0.5561, 0.8861, 0.0691], ["S", 0.2235, 0.5544, 0.0064], ["S", 0.2241, 0.5537, 0.1296], ["Mo", 0.5582, 0.3868, 0.0674], ["S", 0.2233, 0.0523, 0.0062], ["S", 0.2234, 0.0545, 0.1308], ["Mo", 0.7236, 0.7192, 0.0684], ["S", 0.3903, 0.3861, 0.0054], ["S", 0.3925, 0.3859, 0.1289], ["Mo", 0.8886, 0.0514, 0.0679], ["S", 0.5572, 0.7207, 0.0063], ["S", 0.5563, 0.7181, 0.1306], ["Mo", 0.7229, 0.2186, 0.0682], ["S", 0.3907, 0.8886, 0.0077], ["S", 0.3902, 0.8886, 0.1315], ["Mo", 0.8908, 0.553, 0.0689], ["S", 0.5568, 0.2188, 0.0058], ["S", 0.5579, 0.2214, 0.1303], ["Mo", 0.0572, 0.8862, 0.0686], ["S", 0.7259, 0.5541, 0.0059], ["S", 0.7231, 0.5526, 0.1306], ["Mo", 0.0561, 0.3859, 0.0681], ["S", 0.7215, 0.0512, 0.0062], ["S", 0.7232, 0.0523, 0.131], ["Y", 0.7013, 0.6365, 0.5122], ["O", 0.9914, 0.2762, 0.6319], ["O", 0.9849, 0.9683, 0.3605], ["Y", 0.3978, 0.2021, 0.5235], ["Y", 0.5975, 0.7876, 0.4076], ["Y", 0.7954, 0.26, 0.597], ["Pr", 0.9508, 0.4553, 0.4545], ["O", 0.0462, 0.6153, 0.3806], ["Y", 0.8521, 0.8678, 0.7565], ["Y", 0.4135, 0.9561, 0.5959], ["O", 0.3044, 0.4484, 0.6778], ["Y", 0.8746, 0.6101, 0.8255], ["O", 0.3834, 0.7037, 0.3775], ["O", 0.1927, 0.1196, 0.7045], ["O", 0.6696, 0.6494, 0.3729], ["O", 0.9661, 0.4481, 0.5481], ["Y", 0.0945, 0.2534, 0.7093], ["O", 0.1122, 0.865, 0.4375], ["Y", 0.089, 0.6955, 0.5551], ["O", 0.33, 0.9773, 0.6708], ["O", 0.0454, 0.5162, 0.2454], ["Y", 0.8026, 0.373, 0.7327], ["O", 0.2282, 0.3507, 0.7817], ["O", 0.8957, 0.6144, 0.7335], ["Y", 0.5424, 0.8509, 0.8398], ["O", 0.7792, 0.2283, 0.4226], ["O", 0.348, 0.2199, 0.6086], ["Y", 0.9151, 0.5122, 0.3133], ["O", 0.4343, 0.2752, 0.7747], ["Y", 0.1949, 0.5344, 0.7968], ["O", 0.6956, 0.4078, 0.3454], ["O", 0.7248, 0.6724, 0.8036], ["Y", 0.0316, 0.9356, 0.504], ["O", 0.1928, 0.1509, 0.479], ["O", 0.7465, 0.382, 0.8159], ["O", 0.7243, 0.7936, 0.259], ["Y", 0.6624, 0.9492, 0.2688], ["O", 0.5962, 0.1691, 0.7299], ["O", 0.2638, 0.6811, 0.7176], ["O", 0.4131, 0.6321, 0.8179], ["O", 0.3858, 0.3175, 0.3664], ["O", 0.9873, 0.3614, 0.7526], ["O", 0.8126, 0.1221, 0.533], ["O", 0.0655, 0.729, 0.6421], ["O", 0.5416, 0.3732, 0.2444], ["Pr", 0.7702, 0.9249, 0.5987], ["Pr", 0.0737, 0.2626, 0.5337], ["Y", 0.3865, 0.6566, 0.5185], ["O", 0.2212, 0.3644, 0.2151], ["O", 0.041, 0.1264, 0.8711], ["Y", 0.8263, 0.6248, 0.652], ["Y", 0.2618, 0.7834, 0.4143], ["Pr", 0.2922, 0.469, 0.3817], ["Y", 0.9108, 0.206, 0.8287], ["O", 0.587, 0.6962, 0.5722], ["O", 0.2184, 0.9409, 0.5542], ["Y", 0.5802, 0.4257, 0.4155], ["Y", 0.3507, 0.9527, 0.2757], ["O", 0.6823, 0.9855, 0.3553], ["O", 0.5646, 0.0956, 0.2708], ["Pr", 0.9286, 0.1557, 0.377], ["O", 0.8989, 0.702, 0.303], ["Y", 0.4434, 0.4563, 0.6104], ["O", 0.0794, 0.3357, 0.4383], ["O", 0.5856, 0.4769, 0.6772], ["O", 0.3654, 0.9792, 0.3593], ["O", 0.5382, 0.4219, 0.5316], ["O", 0.8931, 0.073, 0.2558], ["O", 0.0772, 0.8998, 0.7876], ["O", 0.486, 0.579, 0.4547], ["O", 0.1896, 0.647, 0.4835], ["O", 0.3562, 0.7922, 0.8987], ["O", 0.3029, 0.7317, 0.5856], ["Y", 0.6338, 0.1821, 0.3524], ["Y", 0.6415, 0.587, 0.2902], ["Y", 0.5407, 0.1696, 0.8197], ["O", 0.6473, 0.8651, 0.7603], ["O", 0.88, 0.8567, 0.6679], ["Pr", 0.5006, 0.9162, 0.7162], ["Y", 0.0135, 0.2949, 0.2538], ["O", 0.7959, 0.5555, 0.4518], ["Y", 0.9611, 0.9206, 0.2764], ["Y", 0.2179, 0.8649, 0.8576], ["O", 0.5028, 0.1962, 0.4416], ["O", 0.8996, 0.7296, 0.558], ["Y", 0.6318, 0.093, 0.4817], ["Pr", 0.235, 0.0836, 0.3885], ["O", 0.413, 0.9275, 0.8001], ["Y", 0.1975, 0.1382, 0.8045], ["O", 0.0144, 0.0435, 0.575], ["O", 0.8164, 0.8377, 0.4624], ["O", 0.2121, 0.0498, 0.2792], ["O", 0.6887, 0.0841, 0.8478], ["Pr", 0.1711, 0.5333, 0.6419], ["Y", 0.325, 0.2987, 0.277], ["Pr", 0.4873, 0.5107, 0.764], ["O", 0.1297, 0.283, 0.3216], ["O", 0.9955, 0.7603, 0.8952], ["O", 0.4193, 0.521, 0.2952], ["Y", 0.1283, 0.9855, 0.6333], ["O", 0.9627, 0.0924, 0.7694], ["O", 0.3287, 0.0899, 0.8594], ["O", 0.1026, 0.6704, 0.8094], ["O", 0.867, 0.2886, 0.3163], ["O", 0.6243, 0.0018, 0.6314], ["O", 0.5606, 0.1489, 0.5526], ["O", 0.8077, 0.4181, 0.6481], ["O", 0.4995, 0.8676, 0.4729], ["Y", 0.13, 0.7745, 0.7302], ["Y", 0.4297, 0.2123, 0.6929], ["Y", 0.8998, 0.7423, 0.3942], ["O", 0.0561, 0.4129, 0.8689], ["O", 0.4194, 0.7973, 0.2583], ["O", 0.2689, 0.4625, 0.5653], ["H", 0.1152, 0.5853, 0.2223], ["H", 0.2876, 0.464, 0.2169], ["H", 0.5759, 0.3077, 0.2437], ["H", 0.3993, 0.7065, 0.2723], ["H", 0.3152, 0.6981, 0.9123], ["H", 0.1029, 0.406, 0.9001], ["H", 0.963, 0.8237, 0.9053], ["H", 0.0746, 0.1491, 0.907]]}, "definitions": "The barrier for holes is the channel's valence edge less the insulator's, and that for electrons is the insulator's conduction edge less the channel's. By our own rule, the glass's valence edge passes over one filled level for every 20 anions, which in oxides usually puts it 0.2 to 0.7 eV under the highest, and with nitrogen can put it further. Its conduction edge passes over up to as many empty levels that are spread over fewer than ten atoms.", "run_times": ["r²SCAN and HSE06 on the channel in our DFT code, 2 runs (3 to 12 atoms): 8 to 30 s each on 16 vCPUs (AMD EPYC, Intel Xeon).", "melt, quench and vibrations of the glass with PET-MAD, 6 runs (100 atoms): 2,038 to 2,684 s each on 4 vCPUs (AMD EPYC).", "r²SCAN relaxation of the glass in our DFT code, 6 runs (100 atoms): 202 to 702 s each on 16 vCPUs (AMD EPYC).", "levels of the glass in our DFT code, once with HSE06 and twice with dielectric-dependent PBE0, 6 runs (100 atoms): 234 to 413 s each on 16 vCPUs (AMD EPYC, Intel Xeon).", "melt and quench of the film with PET-MAD, 16 runs (122 atoms): 1,255 to 2,001 s each on 4 vCPUs (AMD EPYC).", "relaxation of the sheet on the film with PET-MAD and D3, 16 runs (158 atoms): 314 to 650 s each on 4 vCPUs (AMD EPYC, Intel Xeon).", "r²SCAN+rVV10 relaxation of the stack in our DFT code, 15 runs (158 atoms): 95 to 262 s each on 16 vCPUs (AMD EPYC, Intel Xeon).", "r²SCAN+rVV10 relaxation of the stack in our DFT code, with no result as it stopped with an error, 2 runs: 25 to 27 s each on 16 vCPUs (AMD EPYC)."]}